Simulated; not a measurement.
{"formula": "CrTeSe", "space_group": "C2/m", "property": "orbital make-up of the electronic states", "method": {"name": "r²SCAN+rVV10, with Löwdin's projections of the states", "program": "our DFT code", "known_error": "In our tests on 61 crystals, our DFT code and VASP agreed within 0.05 eV on a centre and 1 point on a share nine times in ten, but another choice of orbitals often changes a share by 10 to 60% of itself, and typically moves a centre by 0.1 eV, or by 0.3 for an early metal's d and 0.7 for a metal's p."}, "notes": ["Our DFT code projects the states on free atoms' orbitals, made orthogonal by Löwdin's method, and our own script averages over energy, so counts and shares are approximate.", "A shell's centre is the mean energy of the middle 80% of its filled states, over all its element's atoms, and its marks are the means around their 10% and 90% points. Its count includes its share of the bonds, so a formally empty shell has one too.", "Energies are from the Fermi level, and states are counted down to −17 eV. A shell may have gaps between its marks, so its centre is a mean and needn't be a level. Weight in a distant band can pull a mark far out, and the centre too.", "Densities of states are of both spins, and are converged to about 5%, except beside narrow peaks and in dips. Those at the Fermi level are averaged over about 0.1 eV, so beside a steep edge they take in its tail.", "The rest of the states lies in shells that aren't named, such as most elements' outer s, or in no orbital, as between the atoms. Most metals' empty p shells aren't projected on, so their neighbours' counts and shares take in part of that weight.", "These states are calculated without spin–orbit coupling, which would split Se 4p and Te 5p.", "The remaining notes are on the crystal's structure and ground state.", "Without a U, r²SCAN+rVV10 can turn an insulating sulfide or selenide with moments into a metal, as r²SCAN did GaV₄S₈ in our tests, though most such metals had no gap in HSE06 either.", "r²SCAN+rVV10 can give a metal moments that are too large, or that the real one lacks, and can choose the wrong order.", "r²SCAN's large moments on Cr made several metals' volumes over 5% too large in our tests."], "structure": {"cell": {"a": 12.725, "b": 3.6, "c": 6.306, "beta": 95.46}, "sites": [["Cr", "2a", 0, 0, 0], ["Cr", "2d", 0, 0.5, 0.5], ["Te", "4i", 0.1334, 0, 0.3583], ["Se", "4i", 0.3914, 0, 0.1483]], "relaxed_in": "r²SCAN+rVV10", "starting_structure": "a calculated one from the Alexandria database"}, "values": {"filled_shells": {"Cr 3d": {"electrons_per_atom": 4.9, "centre_eV": -1.84, "lower_mark_eV": -4.4, "upper_mark_eV": -0.6}, "Te 5s": {"electrons_per_atom": 1.8, "centre_eV": -10.88, "lower_mark_eV": -11.6, "upper_mark_eV": -7.4}, "Te 5p": {"electrons_per_atom": 4.2, "centre_eV": -2.44, "lower_mark_eV": -4.5, "upper_mark_eV": -0.6}, "Se 4p": {"electrons_per_atom": 4.5, "centre_eV": -2.57, "lower_mark_eV": -4.4, "upper_mark_eV": -0.7}}, "states_at_the_fermi_level_per_eV_per_atom": 0.49, "mean_states_per_eV_per_atom_in_ranges_from_the_fermi_level": {"−1.5 to 0 eV": 1.07, "−0.3 to 0 eV": 0.61, "0 to 0.3 eV": 0.39, "0 to 1.5 eV": 0.24}, "shares_at_the_fermi_level_percent": {"Te 5p": 35, "Se 4p": 32, "Cr 3d": 29, "Te 5s": 1, "the rest": 3}, "states_at_the_fermi_level_per_eV_per_atom_of_its_element": {"Cr 3d": 0.43, "Te 5s": 0.014, "Te 5p": 0.51, "Se 4p": 0.46}}, "ground_state": {"method": "r²SCAN+rVV10", "program": "our DFT code", "energy_above_hull_meV_per_atom": 107, "magnetic_order": "ferromagnetic"}, "notes_on_the_results": {"notes": ["Within 1.5 eV of the Fermi level the density of states, per eV and atom and averaged over about 0.1 eV, is highest (1.47) at −1.35 eV. It stays above half of that from −2.98 to −0.28 eV, which reaches beyond those 1.5 eV. Within 1.5 eV of the Fermi level it is lowest (0.093) at +1.20 eV.", "The remaining notes are on the crystal's structure and ground state.", "Another structure of this formula, one from Alexandria in space group P3m1, lies 32 meV per atom below the crystal."]}, "run_times": {"this_property": ["Our DFT code, r²SCAN+rVV10 single point with density of states (6 atoms, 600 k-points, 3,971-point k-mesh for the density of states, spin-polarised): 2.3 min on 16 vCPUs (Intel Xeon)."]}}